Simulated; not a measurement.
{"material": "AlN with Y on 33.3% of the cation sites, as a (0001) film at -3% biaxial strain", "wanted": "its permittivity, stiffness and piezoelectric constants", "series": ["AlN with 16 X on cation sites, in a cell of 48 formula units, as a film at -3% strain: the element X changes", "AlN with n Y on cation sites, in a cell of 48 formula units, as a film at -3% strain: the number n changes", "AlN with 16 Y on cation sites, in a cell of 48 formula units, as a film: the strain changes"], "method": "Plane-wave PAW DFT in our DFT code, at 0 K, in a neutral periodic cell of 48 formula units, Al32Y16N48, with a smooth cutoff centred at 570 eV (510 in HSE06). Structures were searched with the learned potential PET-MAD, and relaxed on the forces of r²SCAN+rVV10. The cations are in one fixed quasi-random arrangement. The film is a bulk cell with no surfaces, whose plane is held at this strain from the same composition's stress-free wurtzite phase (positive is tensile). Its height is free. Values in r²SCAN, PBEsol and LDA are each relaxed again in that functional, on its own lattice. Gaps are between the last filled and the first empty level on four k-points that include Γ, after a search for lower electronic states, and HSE06's are on the r²SCAN+rVV10 structures. Optical permittivities and Born charges are by perturbation theory, on k-points that our DFT code refines. The ions' harmonic response, the stiffness and the Berry phases are by finite differences on the k-point (¼, ¼, ¼).", "definitions": "Permittivities are relative and at fixed strain, stiffnesses are at fixed field, and piezoelectric constants are the proper ones. All are those of one domain, with no part from moving walls, hopping defects or a change of phase. Axis 3 is c, from a cation to the anion that it bonds along c, and the tensors are averaged about it. d33f = e33/C33 and e31f = e31 − e33·C13/C33 are a clamped film's, kt² = e33²/(e33² + ε₀·ε33·C33), and the sound speed is the longitudinal one at open circuit. Stiffnesses are the slopes of the stress in the strained state, and C13 is that of σ3. The effective polar frequency is that at which one vibration with all the Born charges' strength would give the ions' part of the permittivity. The shifts are means along axis 3, for a field or a strain along it, and linearity is tested only there. Coordinations are Hoppe's effective ones.", "known_errors": ["Mean errors of r²SCAN+rVV10 against measurements at room temperature, with marks that were set beforehand: undoped wurtzites' stiffness, 5% on 15 values (mark 10%); undoped wurtzites' piezoelectric constants, 17% on 6 values (mark 20%); undoped wurtzites' static permittivity, 8% on 5 values (mark 15%); AlScN's stiffness, 5% on 14 values (mark 10%) and 8% on 6 changes with doping (mark 50%); AlScN's piezoelectric constants e, 10% on 11 values (mark 20%) and 22% on 2 changes with doping (mark 50%); AlScN's piezoelectric constants d, 13% on 7 values (mark 30%); d33 in wurtzite alloys other than AlScN, 57% on 4 values (mark 30%), which misses; their gain in d33, 37% on 6 changes with doping (mark 50%); AlN alloys' coupling, 36% on 7 values (mark 30%) and 65% on 2 changes with doping (mark 50%), which misses; AlN alloys' sound speed, 6% on 5 values (mark 7%) and 20% on 3 changes with doping (mark 50%); AlN alloys' static permittivity, 19% on 8 values (mark 20%); wurtzites' optical permittivity, 12% on 11 values (mark 10%) and 37% on 5 changes with doping (mark 50%), which misses.", "For AlN and its alloys alone, the sizes were off by these amounts: static permittivity −35 to +15% (9 values); constants e −13 to +24% (14 values); constants d −22 to +28% (9 values); coupling −4 to +94% (7 values); stiffness −16 to +14% (19 values); optical permittivity −6 to −3% (3 values).", "Most alloys' measured values are films' or resonators', and laboratories differ by up to about half, so that error may not all be the method's. Strained films, GaN's piezoelectric constants and hosts other than AlN, GaN and ZnO weren't checked against measurements.", "Against denser k-meshes, in three alloys, the semilocal permittivities, stiffnesses and e33 moved by 0.2% at most, and the shears' e by under 2%.", "In 8 polar cells VASP, along our DFT code's patterns of shifts, differed on average by 12.6% in the ions' part of ε33, 1.2% in e33 and 0.3% in C33.", "In 12 nitride alloys, the standard deviation between two or three quasi-random arrangements was 0 to 8% in e33, 1 to 12% in d33f and 0 to 5% in ε33."], "phases": {"wurtzite": {"static_permittivity_33": {"r²SCAN+rVV10": 12.21, "r²SCAN": 12.27, "PBEsol": 12.87, "LDA": 12.62}, "static_permittivity_11": {"r²SCAN+rVV10": 10.51, "r²SCAN": 10.47, "PBEsol": 11.05, "LDA": 10.93}, "optical_permittivity_33": {"r²SCAN+rVV10": 5.28, "r²SCAN": 5.25, "PBEsol": 5.79, "LDA": 5.74}, "optical_permittivity_11": {"r²SCAN+rVV10": 5.22, "r²SCAN": 5.18, "PBEsol": 5.72, "LDA": 5.68}, "e33_C_per_m2": {"r²SCAN+rVV10": 1.34, "r²SCAN": 1.28, "PBEsol": 1.41, "LDA": 1.47}, "e31_C_per_m2": {"r²SCAN+rVV10": -0.96, "r²SCAN": -0.93, "PBEsol": -0.93, "LDA": -0.98}, "e15_C_per_m2": {"r²SCAN+rVV10": -0.79, "r²SCAN": -0.76, "PBEsol": -0.77, "LDA": -0.81}, "d33f_pm_per_V": {"r²SCAN+rVV10": 4.78, "r²SCAN": 4.59, "PBEsol": 5.36, "LDA": 5.36}, "e31f_C_per_m2": {"r²SCAN+rVV10": -1.6, "r²SCAN": -1.53, "PBEsol": -1.63, "LDA": -1.73}, "thickness_coupling_kt2_percent": {"r²SCAN+rVV10": 5.6, "r²SCAN": 5.1, "PBEsol": 6.2, "LDA": 6.6}, "C33_GPa": {"r²SCAN+rVV10": 281, "r²SCAN": 279, "PBEsol": 262, "LDA": 275}, "C11_GPa": {"r²SCAN+rVV10": 258, "r²SCAN": 261, "PBEsol": 246, "LDA": 252}, "C12_GPa": {"r²SCAN+rVV10": 138, "r²SCAN": 137, "PBEsol": 134, "LDA": 139}, "C13_GPa": {"r²SCAN+rVV10": 134, "r²SCAN": 130, "PBEsol": 130, "LDA": 139}, "C44_GPa": {"r²SCAN+rVV10": 49, "r²SCAN": 51, "PBEsol": 47, "LDA": 47}, "sound_speed_along_c_km_per_s": {"r²SCAN+rVV10": 8.41, "r²SCAN": 8.38, "PBEsol": 8.16, "LDA": 8.27}, "gap_eV": {"r²SCAN+rVV10": 3.25, "r²SCAN": 3.29, "PBEsol": 2.76, "LDA": 2.83, "HSE06": 3.98}, "lattice_constants_A": {"r²SCAN+rVV10": [3.245, 5.334], "r²SCAN": [3.25, 5.344], "PBEsol": [3.25, 5.326], "LDA": [3.225, 5.284]}, "what_explains_them_in_r²SCAN+rVV10": {"c_over_a": 1.644, "mean_u": 0.3786, "least_and_most_buckling_of_a_column_A": [0.37, 0.85], "volume_per_cation_site_A3": 24.33, "density_g_per_cm3": 4.207, "by_element": {"Al": {"coordination": 3.9, "bond_A": 1.902, "bader_charge_e": 2.49, "born_charge_11_33_e": [2.59, 2.71], "shift_against_N_pm_per_MV_per_cm": 0.25, "shift_against_N_pm_per_percent_of_strain": 0.47}, "Y": {"coordination": 4.0, "bond_A": 2.208, "bader_charge_e": 1.94, "born_charge_11_33_e": [3.27, 3.32], "shift_against_N_pm_per_MV_per_cm": 0.43, "shift_against_N_pm_per_percent_of_strain": 2.09}, "N": {"coordination": 3.4, "bond_A": 1.945, "bader_charge_e": -2.3, "born_charge_11_33_e": [-2.82, -2.91]}}, "mean_stress_in_the_plane_GPa": -7.9, "effective_polar_frequency_11_33_per_cm": [545, 492], "ions'_part_of_the_permittivity_33": {"linear": 6.93, "between fields of ±1 MV/cm": 6.92}, "with_the_ions_clamped": {"e33_C_per_m2": -0.69, "C33_GPa": 390}, "ions'_part_of_e33_C_per_m2": {"linear": 2.03, "between strains of ±0.5%": 2.03}}}}, "changes": {"from": "AlN with Y on 33.3% of the cation sites, as a (0001) film at 0% biaxial strain", "the wurtzite phase's static permittivity along c": {"r²SCAN+rVV10": -1.58, "r²SCAN": -1.62, "PBEsol": -1.71, "LDA": -1.6, "methods_agree_on_the_sign": "yes"}, "the wurtzite phase's e33, in C/m²": {"r²SCAN+rVV10": -0.76, "r²SCAN": -0.76, "PBEsol": -0.82, "LDA": -0.84, "methods_agree_on_the_sign": "yes"}, "the wurtzite phase's d33 with its plane clamped, in pm/V": {"r²SCAN+rVV10": -4.47, "r²SCAN": -4.42, "PBEsol": -5.39, "LDA": -5.26, "methods_agree_on_the_sign": "yes"}, "the wurtzite phase's thickness coupling kt², in %": {"r²SCAN+rVV10": -8.1, "r²SCAN": -7.9, "PBEsol": -9.5, "LDA": -9.7, "methods_agree_on_the_sign": "yes"}, "the wurtzite phase's C33, in GPa": {"r²SCAN+rVV10": 54, "r²SCAN": 52, "PBEsol": 54, "LDA": 57, "methods_agree_on_the_sign": "yes"}}, "r²SCAN+rVV10_structure_of_the_wurtzite_phase": {"cell_A": [[9.736, 0.0, 0.0], [0.0, 11.242, 0.0], [0.0, 0.0, 10.668]], "fractional_positions": {"Al": "0.9991 0.0154 0.9911; 0.1681 0.2415 0.9984; 0.9976 0.1565 0.2413; 0.9944 0.0132 0.5018; 0.1488 0.2574 0.5023; 0.9925 0.1705 0.7469; 0.1605 0.4126 0.7498; 0.9910 0.6742 0.2696; 0.1586 0.9316 0.2659; 0.9883 0.4974 0.5179; 0.9893 0.6686 0.7438; 0.1551 0.9190 0.7485; 0.3329 0.1711 0.2624; 0.5086 0.4076 0.2556; 0.5186 0.2517 0.4851; 0.3307 0.4922 0.0110; 0.4976 0.7442 0.9921; 0.5188 0.9245 0.2611; 0.5204 0.7500 0.5051; 0.5107 0.9080 0.7362; 0.8287 0.2442 0.9832; 0.6773 0.1581 0.2629; 0.6840 0.9954 0.4981; 0.8352 0.2485 0.5064; 0.6751 0.1594 0.7328; 0.8303 0.4123 0.7414; 0.6500 0.4993 0.9917; 0.8460 0.9218 0.2597; 0.6835 0.5022 0.5083; 0.8325 0.7519 0.5107; 0.6719 0.6683 0.7375; 0.8411 0.9229 0.7399", "Y": "0.1532 0.4052 0.2493; 0.9876 0.4876 0.9809; 0.1296 0.7602 0.0204; 0.1623 0.7579 0.4915; 0.3363 0.9862 0.0153; 0.5108 0.2554 0.0181; 0.3497 0.0087 0.4835; 0.3282 0.1605 0.7425; 0.5131 0.4106 0.7488; 0.3447 0.6735 0.2308; 0.3410 0.4898 0.4931; 0.3345 0.6759 0.7672; 0.6687 0.9983 0.9978; 0.8231 0.4095 0.2574; 0.8104 0.7543 0.9879; 0.6696 0.6748 0.2571", "N": "0.0024 0.9995 0.1809; 0.1657 0.2201 0.1780; 0.9923 0.1721 0.4299; 0.1366 0.4164 0.4535; 0.9998 0.0105 0.6827; 0.1400 0.2576 0.6807; 0.9997 0.1766 0.9312; 0.1850 0.4005 0.9382; 0.9892 0.5275 0.1861; 0.1491 0.7667 0.2376; 0.9742 0.6531 0.4474; 0.1475 0.9452 0.4365; 0.9962 0.4991 0.7041; 0.1424 0.7588 0.7027; 0.9818 0.6640 0.9152; 0.1487 0.9337 0.9262; 0.3424 0.0023 0.2375; 0.5096 0.2395 0.2267; 0.3277 0.2074 0.4402; 0.5422 0.4119 0.4316; 0.3327 0.9697 0.6920; 0.5198 0.2315 0.6612; 0.3293 0.1664 0.9488; 0.4872 0.4305 0.9484; 0.3479 0.4760 0.1944; 0.5166 0.7890 0.1596; 0.3639 0.6782 0.4402; 0.5388 0.9029 0.4341; 0.3166 0.4927 0.6972; 0.5219 0.7526 0.6774; 0.3266 0.6611 0.9889; 0.5035 0.8901 0.9099; 0.6806 0.0018 0.2121; 0.8329 0.2281 0.1695; 0.6802 0.1604 0.4414; 0.8359 0.4109 0.4667; 0.6740 0.9965 0.6808; 0.8334 0.2478 0.6854; 0.6760 0.1700 0.9094; 0.7940 0.4020 0.9231; 0.6466 0.4951 0.1697; 0.8540 0.7670 0.1963; 0.6780 0.6639 0.4617; 0.8458 0.9156 0.4447; 0.6901 0.5113 0.6815; 0.8330 0.7575 0.6922; 0.6348 0.6504 0.9165; 0.8544 0.9330 0.9168"}}, "run_times": ["one phase's search with PET-MAD, and its r²SCAN+rVV10 relaxations in our DFT code (96 atoms): 172 s on 4 vCPUs (AMD EPYC).", "one phase's search with PET-MAD, and its r²SCAN+rVV10 relaxations in our DFT code (96 atoms): 146 s on 8 vCPUs (AMD EPYC).", "one phase's r²SCAN+rVV10 relaxations in our DFT code as a clamped film, with starts and steps from PET-MAD (96 atoms): 137 s on 8 vCPUs (Intel Xeon).", "r²SCAN+rVV10 relaxations and responses to fields and strains, for 1 phase, in our DFT code (96 atoms): 1,651 s on 16 vCPUs (AMD EPYC).", "the phases relaxed again in r²SCAN, in our DFT code, with steps from PET-MAD (96 atoms): 73 s on 8 vCPUs (AMD EPYC).", "r²SCAN relaxations and responses to fields and strains, for 1 phase, in our DFT code (96 atoms): 418 s on 16 vCPUs (AMD EPYC 9R45).", "the phases relaxed again in PBEsol, in our DFT code, with steps from PET-MAD (96 atoms): 53 s on 8 vCPUs (AMD EPYC).", "PBEsol relaxations and responses to fields and strains, for 1 phase, in our DFT code (96 atoms): 713 s on 16 vCPUs (AMD EPYC 9755).", "the phases relaxed again in LDA, in our DFT code, with steps from PET-MAD (96 atoms): 58 s on 8 vCPUs (AMD EPYC).", "LDA relaxations and responses to fields and strains, for 1 phase, in our DFT code (96 atoms): 258 s on 16 vCPUs (AMD EPYC).", "HSE06 single points in our DFT code, with a search for lower electronic states (96 atoms): 476 s on 16 vCPUs (Intel Xeon)."]}